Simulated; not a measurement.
{"formula": "Cu8SiSe6", "space_group": "Pmn2_1", "property": "point defect", "of": {"defect": "Si vacancy"}, "method": {"name": "HSE06 supercell at one k-point, with the atoms held where r²SCAN left them after a search in PBEsol, and corrected for its size", "program": "VASP 6.6.1, with our DFT code for the band gap and the permittivities, our DFT code for the step to the valence-band top, and pydefect 0.10.1 for the correction", "known_error": "This sort of defect wasn't checked systematically, but donors' levels deeper than 0.1 eV were 0.3 eV from measured ones on average, and anion vacancies' 0.5 eV. Any check of this hybrid's levels against measurement, here or in the notes, used r²SCAN's step from the supercell's highest filled level to the valence-band top. None was repeated with the hybrid's own step, which is used here. That step is calculated in our DFT code, and is taken to be the same in VASP."}, "notes": ["Only the nearest neighbours are listed, so longer bonds may be left out.", "The remaining notes are on the crystal's structure and ground state.", "r²SCAN puts Cu's and Ag's filled d levels too high, so such a compound's gap is typically 0.6 to 1.1 eV too narrow, and can close."], "caution": "Some of these results are doubtful; see the notes after them.", "structure": {"cell": {"a": 7.23, "b": 7.201, "c": 10.213}, "sites": [["Cu", "2a", 0, 0.0866, 0], ["Cu", "2a", 0, 0.2516, 0.442], ["Cu", "4b", 0.2176, 0.601, 0.8134], ["Cu", "4b", 0.1886, 0.6492, 0.1274], ["Cu", "4b", 0.1868, 0.0032, 0.2069], ["Si", "2a", 0, 0.7547, 0.4762], ["Se", "2a", 0, 0.2838, 0.207], ["Se", "2a", 0, 0.5035, 0.6096], ["Se", "2a", 0, 0.7589, 0.9555], ["Se", "2a", 0, 1.0077, 0.6029], ["Se", "4b", 0.2396, 0.2519, 0.8557]], "relaxed_in": "r²SCAN", "starting_structure": "a measured one from the Crystallography Open Database"}, "values": {"host_band_gap_eV": 1.29, "stable_charges": null, "transition_levels": [{"charges": "+2/0", "above_valence_band_eV": null, "below_conduction_band_eV": null}, {"charges": "0/-1", "above_valence_band_eV": null, "below_conduction_band_eV": null}, {"charges": "-1/-2", "above_valence_band_eV": null, "below_conduction_band_eV": null}, {"charges": "-2/-3", "above_valence_band_eV": null, "below_conduction_band_eV": null}, {"charges": "-3/-4", "above_valence_band_eV": 1.08, "below_conduction_band_eV": 0.21}]}, "ground_state": {"method": "r²SCAN", "program": "our DFT code", "energy_above_hull_meV_per_atom": 74, "magnetic_order": "none"}, "notes_on_the_results": {"notes": ["By its imaginary polar vibration the perfect crystal would distort at 0 K, and these numbers are for the undistorted form.", "Charges from +2 to −4 were calculated, in a supercell of 60 atoms whose images lie 10.2 Å apart. There, at one mean-value k-point, away from Γ, VASP relaxed 41 defect structures with PBEsol, and then, with r²SCAN, the best at each charge that the defect held. A relaxation stops, often at its first step in the second functional, once it is predicted to gain under 4 meV more in the first or 8 meV in the second, and that gain is counted. One that runs out of steps may have up to 50 meV left. The size correction (after Kumagai and Oba) uses a static permittivity taken as 16.4 to 18.5 by axis. In our DFT code's perturbation theory with r²SCAN a polar vibration is imaginary, at 25i cm⁻¹, so the crystal has no static permittivity of its own, and that vibration is taken as real and very soft.", "VASP then ran HSE06 on seven of the defect's structures and on the perfect cell, with the atoms held. Those are the states that were stable in r²SCAN or might become so, and the hybrid hasn't tested any other charge. The valence-band top is the perfect cell's highest level, moved by HSE06's own step from its k-point to the true top, and the gap of 1.3 eV is HSE06's by our DFT code. The step from the perfect cell's highest filled level to the valence-band top is 0.28 eV, by two HSE06 runs in our DFT code on r²SCAN's structures: the perfect supercell at its one k-point, and the crystal's own cell on a k-mesh. Having only one k-point shifts that level, usually downwards through the exact exchange, and counting the step from it cancels that error.", "The study in r²SCAN has these doubts. At a charge of −2 the search missed a lower structure, that of the next charge, so its energy and levels aren't settled. That charge may be the lowest in mid-gap, so the energy there isn't settled. With the Fermi level at the conduction-band bottom, Cu on Si's site and a distant vacancy of Cu together may cost less, so there this vacancy may turn into such a pair. The closed shell at a charge of −4 didn't come out stable, but may be, since in r²SCAN the size correction and the valence-band top's move to HSE06's come to over two thirds of its level's height. The hybrid ran only on its structures, so a level beside a charge of −2 isn't settled here either.", "A carrier is widely spread in the hybrid. In so small a cell its exchange with itself and the size correction then make its level too deep, so that isn't settled. In our tests such acceptors came out 0.15 to 0.35 eV deeper than measured.", "A hybrid can put a charge's structures and spins in another order than r²SCAN does, and tends to favour bonds between anions. So any other one that r²SCAN had relaxed was to be repeated too, if by r²SCAN's differences of energy it would come within 0.2 eV of being stable in HSE06, or within 0.8 eV where it has more such bonds than r²SCAN's choice. None came so near.", "The level (−3/−4) lies 1.08 eV above the valence-band top and 0.21 eV below the conduction-band bottom.", "At a charge of −4, one Cu atom nearby moves 1.9 Å towards the site, and then has 4 Se at 2.36 to 2.79 Å and 4 Cu at 2.44 to 2.61 Å, while 2 other Cu atoms move 1.6 Å towards the site. At a charge of −3, with one unpaired electron and 43% of the atoms' spin on two Se, one Cu atom nearby moves 1.8 Å towards the site, and then has 4 Se at 2.36 to 2.61 Å and 4 Cu at 2.48 to 2.66 Å, while 2 other Cu atoms move 1.5 Å towards the site. At a charge of −2, one Cu atom nearby moves 1.2 Å towards the site, and then has 3 Se at 2.40 to 2.46 Å and 4 Cu at 2.52 to 2.90 Å, while 2 other Cu atoms move 1.0 to 1.2 Å towards the site, and two Se have formed a bond of 2.58 Å. At a charge of −1, with one unpaired electron and 52% of the atoms' spin on four Se, one Cu atom nearby moves 1.8 Å towards the site, and then has 4 Se at 2.34 to 2.54 Å and 4 Cu at 2.51 to 2.68 Å, while 2 other Cu atoms move 1.5 Å towards the site. At a charge of 0, one Cu atom nearby moves 1.3 Å towards the site, and then has 4 Se at 2.44 to 2.97 Å and 4 Cu at 2.55 to 2.80 Å, while 2 other Cu atoms move 1.2 to 1.3 Å towards the site, and two Se have formed a bond of 2.51 Å.", "At a charge of +2, HSE06 leaves a force of 0.9 eV/Å, net of any in the perfect cell, on an atom, so that state might gain up to some tenths of an eV by relaxing. At a charge of 0 and −1 a carrier has a wide orbital, which in so small a cell gains up to 0.12 eV too much by exchange with itself, so it may be bound that much less.", "At a charge of −2 or above, the vacancy's holes can bond the anions around it in many ways. So further starting structures brought those anions together, or moved one towards the empty site. The most promising new structures, if any, were also relaxed in r²SCAN, and count where it finds them clearly lower. A still lower one isn't ruled out. That near the conduction-band bottom, and at so high a charge, (−3/−4) may not lie in the gap at all, given the error of the correction for the cell's size.", "Separate calculations, on this crystal or similar ones, suggest that, at a charge of 0, −2, −3 or −4, the vacancy may have a lower structure than this search found, in which an atom of another element has left its own site for the empty one. So the values that this is estimated to change most aren't given, and others may be off by some tenths of an eV. The other values and notes are for the structures that were found, which may persist behind a barrier that wasn't calculated."]}, "run_times": {"this_property": ["Our DFT code, r²SCAN single point (30 atoms, 24 k-points): 47 s on 4 vCPUs (AMD EPYC).", "Our DFT code, HSE06 single point with band energies (30 atoms, 36 k-points, bands at 2 k-points): 11 min on 32 vCPUs (AMD EPYC).", "Our DFT code, r²SCAN single point with band energies (30 atoms, 32 k-points, bands at 4 k-points): 61 s on 4 vCPUs (AMD EPYC).", "Our DFT code, r²SCAN DFPT Γ-point phonons, permittivity and Born charges with their ground state (30 atoms, 72 k-points, further k-points of its own for the field's response): 12 min on 16 vCPUs (AMD EPYC).", "Our DFT code, r²SCAN DFPT Γ-point phonons with their ground state (30 atoms, 280 k-points): 26 min on 16 vCPUs (AMD EPYC).", "pydefect, finite-size charge corrections, 45 runs: 2 to 3 s each on 4 vCPUs, summing to 99 s.", "Our DFT code, HSE06 single point of the perfect supercell for the step to the valence-band top (60 atoms, 1 k-point): 29 s on 16 vCPUs (Intel Xeon).", "Our DFT code, HSE06 single point with band edges for the step to the valence-band top (30 atoms, 48 k-points): 2.2 min on 16 vCPUs (Intel Xeon).", "Its runs, timed or not, include those on the perfect crystal, and the semilocal search for the defect's structures."]}}